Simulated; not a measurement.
{"formula": "RbTlCdBr4", "space_group": "P2_1/m", "property": "electric field gradients and quadrupole couplings", "method": {"name": "r²SCAN+rVV10", "program": "dft", "known_error": "In our tests on 74 crystals, 83 quadrupole couplings of various elements lay typically 10% from the measured ones, and within 25% four times in five, though small ones can be far off."}, "notes": ["The gradients are for atoms at rest. Vzz is the tensor's principal value of largest size. A coupling is the size of eQVzz/h, for the isotope's tabulated quadrupole moment Q (Stone, IAEA, INDC(NDS)-0833, 2021). A site's number counts its element's sites in the structure's order.", "Spin–orbit coupling is left out, which can move the gradients at and beside Tl. In our tests it moved some heavy elements' by next to nothing, and Bi's in Bi₂Se₃ by over half.", "We haven't compared a gradient at Tl with measurement, so the known error doesn't cover it.", "The remaining notes are on the crystal's structure and ground state.", "Without spin–orbit coupling, the gap in r²SCAN+rVV10 of a halide of Tl or Pb is typically about 10% too narrow."], "caution": "Some of these results are doubtful; see the notes after them.", "values": {"sites": {"Rb": {"Vzz_1e21_V_per_m2": -1.64, "asymmetry": 0.15, "isotope": "87Rb", "quadrupole_coupling_size_MHz": 5.28, "highest_NQR_line_MHz": 2.65}, "Tl": {"Vzz_1e21_V_per_m2": -5.8, "asymmetry": 0.96}, "Cd": {"Vzz_1e21_V_per_m2": 2.85, "asymmetry": 0.41}, "Br1": {"Vzz_1e21_V_per_m2": 21.9, "asymmetry": 0.04, "Vzz_axis": "towards a neighbouring Cd", "isotope": "79Br", "quadrupole_coupling_size_MHz": 163, "highest_NQR_line_MHz": 81.7}, "Br2": {"Vzz_1e21_V_per_m2": 22.0, "asymmetry": 0.07, "Vzz_axis": "towards a neighbouring Cd", "isotope": "79Br", "quadrupole_coupling_size_MHz": 164, "highest_NQR_line_MHz": 82.1}, "Br3": {"Vzz_1e21_V_per_m2": 15.8, "asymmetry": 0.16, "Vzz_axis": "towards a neighbouring Cd", "isotope": "79Br", "quadrupole_coupling_size_MHz": 118, "highest_NQR_line_MHz": 59.3}}}, "structure": {"cell": {"a": 7.453, "b": 7.465, "c": 9.339, "beta": 108.11}, "sites": [["Rb", "2e", 0.2456, 0.25, 0.4387], ["Tl", "2e", 0.2783, 0.25, 0.9455], ["Cd", "2e", 0.7291, 0.25, 0.8124], ["Br", "2e", 0.9162, 0.25, 0.6209], ["Br", "2e", 0.9227, 0.25, 0.0942], ["Br", "4f", 0.5143, 0.0124, 0.252]], "relaxed_in": "r²SCAN+rVV10", "starting_structure": "a calculated one from the Alexandria database"}, "ground_state": {"method": "r²SCAN+rVV10", "program": "dft", "energy_above_hull_meV_per_atom": 49, "magnetic_order": "none"}, "notes_on_the_results": {"notes": ["By Löwdin's projections, Br1's p orbital along the axis of Vzz holds 1.79 electrons, and the two across it 1.92 each on average; Br2's p orbital along the axis of Vzz holds 1.78 electrons, and the two across it 1.90 each on average; Br3's p orbital along the axis of Vzz holds 1.80 electrons, and the two across it 1.88 each on average. These counts move charge from anions to cations, so they compare only between sites with like neighbours, and to about 0.03 electron. In our tests an imbalance of under 0.2 electron followed the gradient poorly.", "Where the asymmetry is near 1, Vzz's sign and axis say little."]}, "run_times": {"this_property": ["r²SCAN+rVV10 single point with electric field gradients (14 atoms, 90 k-points): 16 s on 16 vCPUs (Intel Xeon).", "r²SCAN+rVV10 single point (14 atoms, 90 k-points): 19 s on 16 vCPUs (Intel Xeon).", "Together these used 9.3 vCPU-minutes."]}}